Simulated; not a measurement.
{"formula": "ScTa5C5", "space_group": "C2/m", "property": "relaxed structure and formation energy", "method": {"name": "r²SCAN", "program": "dft", "known_error": "On alloys and other crystals with few anions or none in our tests, it missed measured formation enthalpies by 0.05 eV per atom and volumes by 1.5% on average. Its competing phases and elements may have used any of our builds. Put on one zero, their energies agreed within 0.13 meV per atom in nine of ten, but about one magnetic run in fifty ended in another state."}, "notes": ["A learned potential took the relaxation's first steps, and DFT finished it. No distortion of lower symmetry was looked for, except any that an order of spins or orbitals brings, so the crystal may be unstable against one.", "The values with spin–orbit coupling rest on a further run, with no atom moved. All the others leave it out.", "The hull is built from a list of measured and predicted phases of these elements, in the same method. Most of those were relaxed by a learned potential and then loosely by DFT, which in a few left the potential's cell as it was.", "In our tests the cohesive energies of 22 transition metals missed by 0.4 eV per atom on average, and a compound carries its elements' errors in proportion.", "The states at the Fermi level are averaged over about 0.1 eV.", "A label such as Ta1 counts that element's sites, in the structure's order.", "The formation energy is relative to hcp Sc (ferromagnetic in r²SCAN, unlike the real metal; the moments lower that metal by about 40 meV per Sc atom), bcc Ta and graphite.", "Our list of phases has no other structure of this formula, so none was compared."], "values": {"formation_energy_eV_per_atom": -0.75, "energy_above_hull_meV_per_atom": 28, "cohesive_energy_eV_per_atom": 8.19, "band_gap_eV": 0.0, "states_at_fermi_level_per_eV_per_atom": 0.27, "unenhanced_sommerfeld_coefficient_mJ_per_K2_per_mol_of_atoms": 0.64, "density_g_per_cm3": 12.64, "volume_Å3_per_atom": 12.06, "magnetic_order": "none", "formation_energy_with_spin_orbit_eV_per_atom": -0.751, "band_gap_with_spin_orbit_eV": 0.0, "states_at_fermi_level_with_spin_orbit_per_eV_per_atom": 0.29, "dimensions_of_bonding": 3, "is_polar": false, "nearest_neighbours_Å": {"Ta–C": 2.13, "Sc–C": 2.25}, "neighbours": {"Sc": "6 C (4 at 2.25 and 2 at 2.27 Å) and 12 Ta at 3.11 to 3.16 Å [ScC₆ octahedron]", "Ta1": "4 C (2 at 2.21 and 2 at 2.23 Å), 10 Ta (2 at 3.11 and 8 at 3.18 Å) and 2 Sc at 3.14 Å", "Ta2": "5 C at 2.16 to 2.25 Å, 9 Ta at 3.08 to 3.19 Å and 3 Sc (1 at 3.11 and 2 at 3.16 Å)", "Ta3": "5 C at 2.13 to 2.25 Å, 10 Ta at 3.08 to 3.19 Å and 2 Sc at 3.15 Å", "C1": "4 Ta (2 at 2.21 and 2 at 2.22 Å) and 2 Sc at 2.25 Å", "C2 and C3": "5 Ta at 2.13 to 2.25 Å and 1 Sc at 2.25 to 2.27 Å"}, "lowest_mixture_of_other_formulas": [{"formula": "ScTa3C4", "space_group": "Cmmm", "share_of_atoms": 0.727, "formation_energy_eV_per_atom": -0.808, "structure_is_from": "Alexandria"}, {"formula": "Ta2C", "space_group": "P-3m1", "share_of_atoms": 0.273, "formation_energy_eV_per_atom": -0.698, "structure_is_from": "the Materials Project"}], "energy_above_that_mixture_meV_per_atom": 28}, "structure": {"cell": {"a": 9.923, "b": 4.494, "c": 6.274, "beta": 108.54}, "sites": [["Sc", "2a", 0, 0, 0], ["Ta", "2c", 0, 0, 0.5], ["Ta", "4i", 0.3304, 0, 0.1608], ["Ta", "4i", 0.331, 0, 0.6696], ["C", "2b", 0, 0.5, 0], ["C", "4i", 0.1684, 0, 0.3389], ["C", "4i", 0.1718, 0, 0.8318]], "relaxed_in": "r²SCAN", "before_relaxation": {"source": "a calculated one from the Alexandria database", "space_group": "C2/m", "cell": {"a": 9.975, "b": 4.505, "c": 6.305, "beta": 108.6}, "sites": [["Sc", "2a", 0, 0, 0], ["Ta", "2c", 0, 0, 0.5], ["Ta", "4i", 0.3299, 0, 0.1608], ["Ta", "4i", 0.3302, 0, 0.6696], ["C", "2b", 0, 0.5, 0], ["C", "4i", 0.1681, 0, 0.3385], ["C", "4i", 0.1709, 0, 0.8317]]}}, "notes_on_the_results": {"notes": ["Through its 6 C, Sc shares edges with 12 Ta, and corners with 2 Sc (Sc–C–Sc 180°) and 4 Ta. Through its 4 C, Ta1 shares edges with 2 Sc and 2 Ta, and corners with 12 Ta (Ta–C–Ta 91 to 177°). Through its 5 C, Ta2 shares edges with 3 Sc and 5 Ta, and corners with 9 Ta (Ta–C–Ta 91 to 180°). Through its 5 C, Ta3 shares edges with 2 Sc and 6 Ta, and corners with 2 Sc and 7 Ta (Ta–C–Ta 91 to 180°).", "The relaxed crystal is itself among the listed phases, one from Alexandria.", "No lower state came from starting with parallel spins."]}, "run_times": {"relaxation_and_ground_state": ["The learned potential PET-MAD, first guess at the structure, which DFT may not use (11 atoms): 8 s on 4 vCPUs (AMD EPYC).", "r²SCAN single point, 5 runs (11 atoms): from 9 s (72 k-points, spin-polarised) to 25 s (240 k-points, spin-polarised, light settings) on 4 vCPUs, summing to 80 s.", "r²SCAN relaxation (11 atoms, 288 k-points, 5 steps): 15 s on 4 vCPUs (AMD EPYC).", "r²SCAN single point with band energies (11 atoms, 405 k-points, bands at 463 k-points): 97 s on 4 vCPUs (AMD EPYC 7R43).", "r²SCAN single point with density of states (11 atoms, 135 k-points, 1,080-point k-mesh for the density of states): 23 s on 4 vCPUs (Intel Xeon 6975P-C).", "r²SCAN+SOC single point with density of states (11 atoms, 135 k-points, 1,080-point k-mesh for the density of states): 27 s on 16 vCPUs (AMD EPYC).", "Together these used 22 vCPU-minutes."]}}